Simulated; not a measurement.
{"material": "amorphous Si₉₃Mg₇ oxynitride with 40% N", "family": "silicate glasses and oxynitrides", "design": {"base": "Si", "second": "Mg", "second_percent": 7, "third": null, "third_percent": 0, "fourth": null, "fourth_percent": 0, "nitrogen": 40}, "nominal_atomic_percent": {"Mg": 2.68, "N": 24.66, "O": 37.0, "Si": 35.65}, "method": "One cell of this glass, which learned potentials quenched from the melt and DFT then relaxed. One cell's values scatter about the glass's. Springs kept the hot anions from pairing. So fast a quench leaves more disorder than a real glass has, and the composition may really crystallise or unmix. VASP then calculated the cells in r²SCAN+rVV10 at one k-point, without spin. A cell counts as relaxed if no force is over 0.15 eV/Å. A learned potential proposes how the ions follow a strain or a field, and directions in which it slides are pinned. That can leave one cell's modulus a fifth too high. The moduli are Voigt's averages, an upper bound. Neighbours are counted within 1.32 times the cation's usual distance to its three nearest anions, and their means are over the cations. The mean bond length averages each kind of bond's median. The formation energy is from the elements' crystals and molecules, whose runs had their own cutoff and k-meshes, with no correction. The electrons' responses are plain r²SCAN's. The spectrum is of independent electrons on a finer mesh, with the empty bands raised by HSE06's shift. Tauc's line is fitted where α is 30,000 to 200,000 per cm, and no gap is given where it ends well below the cells' lowest transitions. The index is at 633 nm, from ε∞ in a finite field, with that spectrum's dispersion.", "check_against_measurements": {"summary": "Against measurements on dense films and bulk glasses of oxides and oxynitrides, this method's mean error, and its root-mean-square error in a change, were: density 1% low and 5% (45 cases); Young's modulus 18% low and 21% (29 cases); index 1% high and 3% (34 cases); dielectric constant κ 3% low and 37% (76 cases); Tauc gap 13% low and 23% (31 cases, and 1 with no value). Over amorphous materials of all sorts, they were 1% high and 2% for 50 bond lengths, and 1% high and 13% for 53 coordination numbers. No formation energy or thermal conductivity was compared.", "properties": {"density": {"bar": "met", "least_change_taken_as_resolved": "12%"}, "Young's modulus": {"bar": "missed, with an error in a change of 21% (23% among films), against a bar of 11% and 64% for predicting no change", "least_change_taken_as_resolved": "26%"}, "refractive index": {"bar": "missed, with an error in a change of 4.1% among films, against a bar of 3.5% and 19% for predicting no change", "least_change_taken_as_resolved": "7%"}, "dielectric constant κ": {"bar": "missed, with an error in a change of 37% (45% among films), against a bar of 15% and 90% for predicting no change", "least_change_taken_as_resolved": "57%"}, "Tauc gap": {"bar": "missed, with an error in a change of 23%, against a bar of 9% and 39% for predicting no change", "least_change_taken_as_resolved": "26%"}, "mean bond length": {"bar": "missed, with an error in a change of 2.7% among films, against a bar of 2% and 22% for predicting no change", "least_change_taken_as_resolved": "4%"}, "mean coordination number": {"bar": "missed, with an error in a change of 13% (15% among films), against a bar of 10% and 69% for predicting no change", "least_change_taken_as_resolved": "17%"}}}, "atoms_in_the_cell": {"Mg": 2, "N": 24, "O": 36, "Si": 35}, "density_g_per_cm3": 2.805, "youngs_modulus_gpa": 167.622, "mean_coordination": 4.108, "mean_bond_length_angstrom": 1.709, "formation_energy_ev_per_atom": -2.124, "bulk_modulus_gpa": 112.652, "shear_modulus_gpa": 66.941, "failures": [], "structure_from_the_learned_potential": {"cubic_cell_side_angstrom": 10.485, "positions_angstrom": {"Mg": [[1.736, 4.741, 4.328], [0.812, 2.569, 5.946]], "N": [[9.66, 7.72, 2.038], [3.976, 9.998, 10.047], [1.11, 8.343, 7.052], [5.696, 9.913, 4.351], [0.233, 3.023, 1.254], [4.209, 3.693, 8.373], [4.516, 0.937, 1.605], [9.293, 1.222, 0.474], [5.491, 6.442, 5.665], [3.008, 0.408, 3.893], [5.59, 8.19, 10.258], [7.441, 0.303, 6.611], [1.405, 5.993, 8.493], [2.901, 2.125, 6.309], [6.618, 1.959, 3.04], [3.155, 8.317, 4.945], [9.509, 10.166, 8.345], [0.37, 4.67, 5.856], [3.812, 9.088, 2.188], [1.769, 0.536, 1.077], [4.874, 3.696, 1.162], [9.302, 4.733, 7.723], [8.188, 10.261, 4.043], [10.376, 7.854, 9.699]], "O": [[9.0, 2.165, 7.891], [8.398, 3.645, 10.051], [1.538, 9.909, 9.07], [9.918, 1.043, 5.757], [6.877, 3.691, 7.945], [1.823, 7.277, 2.686], [3.57, 7.759, 8.259], [0.548, 9.654, 4.632], [5.812, 5.438, 9.804], [6.398, 4.58, 3.651], [5.415, 9.477, 7.797], [0.171, 5.287, 3.02], [2.346, 4.461, 2.252], [8.505, 3.539, 4.848], [2.738, 6.24, 6.345], [7.974, 6.743, 0.039], [4.142, 6.416, 1.931], [8.037, 5.88, 5.765], [1.303, 3.383, 7.947], [6.867, 6.978, 8.073], [6.525, 9.893, 1.733], [3.261, 5.042, 10.41], [4.165, 2.768, 3.653], [8.409, 9.25, 0.164], [8.344, 3.607, 2.122], [7.454, 8.28, 5.856], [1.632, 2.751, 4.175], [2.361, 7.505, 0.215], [3.804, 5.386, 4.349], [0.439, 7.195, 4.648], [5.368, 1.566, 7.548], [2.673, 1.729, 9.192], [10.332, 0.979, 2.982], [0.538, 5.507, 0.48], [7.128, 0.582, 9.286], [5.406, 3.671, 5.86]], "Si": [[0.302, 9.038, 8.497], [8.61, 0.102, 9.843], [3.063, 0.298, 2.177], [9.144, 4.713, 5.922], [6.961, 6.883, 6.463], [9.047, 2.918, 0.826], [1.282, 8.411, 5.336], [4.57, 8.78, 9.027], [7.531, 3.386, 3.5], [8.992, 0.754, 7.116], [5.479, 3.159, 7.38], [2.499, 0.337, 9.947], [0.28, 1.311, 1.449], [5.092, 9.709, 0.916], [5.349, 4.901, 4.832], [6.315, 0.329, 7.885], [6.582, 6.875, 9.721], [6.774, 0.235, 3.111], [9.125, 7.84, 0.488], [0.223, 6.992, 3.009], [8.388, 3.566, 8.456], [3.013, 2.015, 4.618], [0.538, 4.798, 7.586], [0.8, 4.508, 1.712], [7.133, 9.733, 5.312], [9.829, 0.183, 4.268], [3.029, 7.59, 1.696], [4.041, 9.524, 4.061], [3.861, 6.79, 5.317], [5.052, 2.381, 2.293], [2.244, 7.137, 7.595], [1.085, 6.687, 10.026], [3.706, 4.906, 1.498], [4.643, 4.342, 9.902], [2.829, 2.688, 7.893]]}}, "structure_relaxed_by_dft": {"cubic_cell_side_angstrom": 10.479, "positions_angstrom": {"Mg": [[1.74, 4.736, 4.319], [0.814, 2.572, 5.944]], "N": [[9.67, 7.739, 2.041], [3.963, 9.982, 10.043], [1.111, 8.338, 7.051], [5.697, 9.899, 4.344], [0.234, 3.019, 1.246], [4.206, 3.698, 8.363], [4.511, 0.933, 1.597], [9.285, 1.218, 0.469], [5.493, 6.442, 5.665], [3.007, 0.406, 3.891], [5.592, 8.187, 10.248], [7.435, 0.316, 6.6], [1.409, 5.992, 8.496], [2.897, 2.121, 6.309], [6.617, 1.954, 3.03], [3.153, 8.313, 4.954], [9.496, 10.165, 8.337], [0.376, 4.667, 5.853], [3.81, 9.076, 2.195], [1.767, 0.534, 1.072], [4.865, 3.688, 1.149], [9.3, 4.739, 7.722], [8.185, 10.253, 4.039], [10.374, 7.855, 9.697]], "O": [[8.994, 2.172, 7.888], [8.381, 3.641, 10.05], [1.531, 9.921, 9.048], [9.913, 1.039, 5.752], [6.874, 3.696, 7.933], [1.831, 7.243, 2.709], [3.578, 7.751, 8.243], [0.549, 9.648, 4.626], [5.806, 5.44, 9.79], [6.396, 4.577, 3.639], [5.408, 9.478, 7.787], [0.164, 5.282, 3.027], [2.342, 4.456, 2.259], [8.5, 3.53, 4.849], [2.731, 6.223, 6.341], [7.981, 6.729, 0.049], [4.146, 6.406, 1.934], [8.02, 5.86, 5.771], [1.304, 3.385, 7.953], [6.875, 6.982, 8.074], [6.519, 9.884, 1.729], [3.248, 5.044, 10.405], [4.16, 2.762, 3.638], [8.39, 9.233, 0.146], [8.349, 3.606, 2.124], [7.472, 8.28, 5.869], [1.627, 2.752, 4.17], [2.354, 7.508, 0.232], [3.802, 5.38, 4.351], [0.429, 7.19, 4.657], [5.364, 1.573, 7.536], [2.675, 1.745, 9.203], [10.333, 0.984, 2.981], [0.533, 5.504, 0.486], [7.115, 0.596, 9.282], [5.403, 3.672, 5.845]], "Si": [[0.296, 9.035, 8.492], [8.596, 0.098, 9.833], [3.061, 0.297, 2.176], [9.143, 4.706, 5.918], [6.962, 6.883, 6.464], [9.041, 2.913, 0.825], [1.285, 8.408, 5.337], [4.569, 8.774, 9.02], [7.527, 3.379, 3.498], [8.985, 0.763, 7.111], [5.475, 3.168, 7.37], [2.496, 0.34, 9.939], [0.279, 1.307, 1.447], [5.087, 9.693, 0.91], [5.356, 4.908, 4.822], [6.309, 0.336, 7.874], [6.589, 6.87, 9.723], [6.773, 0.23, 3.107], [9.126, 7.838, 0.491], [0.221, 6.986, 3.018], [8.383, 3.576, 8.451], [3.01, 2.012, 4.612], [0.541, 4.801, 7.587], [0.793, 4.503, 1.716], [7.131, 9.724, 5.308], [9.824, 0.181, 4.26], [3.029, 7.579, 1.71], [4.038, 9.517, 4.065], [3.86, 6.786, 5.324], [5.055, 2.374, 2.279], [2.243, 7.13, 7.592], [1.085, 6.684, 10.028], [3.704, 4.896, 1.501], [4.635, 4.346, 9.891], [2.825, 2.688, 7.892]]}}, "run_times": ["melt and quench on the learned potential PET-MAD-S 1.6 (with VASP's single points, to correct its pressure), 6 runs (97 to 104 atoms): 5,068 to 9,355 s each on 4 vCPUs (AMD EPYC).", "r²SCAN+rVV10 relaxation in VASP, 6 runs (97 to 104 atoms): 272 to 1,177 s each on 16 vCPUs (AMD EPYC, Intel Xeon).", "r²SCAN response to a field in VASP, 4 runs (97 to 104 atoms): 1,063 to 1,757 s each on 16 vCPUs (AMD EPYC, Intel Xeon).", "r²SCAN+rVV10 force constants in VASP, 4 runs (97 to 104 atoms): 483 to 791 s each on 16 vCPUs (AMD EPYC, Intel Xeon).", "r²SCAN+rVV10 elastic constants in VASP, 6 runs (97 to 104 atoms): 592 to 1,017 s each on 16 vCPUs (AMD EPYC, Intel Xeon).", "HSE06 levels in VASP, 4 runs (97 to 104 atoms): 102 to 147 s each on 16 vCPUs (AMD EPYC, Intel Xeon).", "r²SCAN optical spectrum in VASP, 4 runs (97 to 104 atoms): 336 to 569 s each on 16 vCPUs (AMD EPYC, Intel Xeon)."]}